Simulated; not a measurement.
{"formula": "Ba4Pt2Au5", "space_group": "P2/m", "property": "optical response and colour of a metal", "method": {"name": "r²SCAN", "program": "dft", "known_error": "In our tests on 21 metals, its reflectance near 633 nm missed the measured one by 4 percentage points in the median, but by 19 to 28 in copper, TiN and AuAl₂, and in an earlier test by 38 in VN."}, "notes": ["The spectrum is that of independent particles, without local fields or spin–orbit coupling. The free electrons' damping isn't calculated, but taken as 0.1 eV. The transitions between bands are smeared by 0.1 eV, and their lifetimes, which would smooth peaks and dips, are left out.", "A reflectance is a flat surface's at normal incidence, and the colour is that of its mirror reflection in daylight. They and ε are means over polarisations. The film is free-standing and has that mean ε, and the sunlight is AM1.5G. The sphere is far smaller than the wavelength, and a value for a range is a mean over photon energy.", "r²SCAN puts the filled d bands of Au too high, so any transitions from them begin too low, in a true metal by some tenths of an eV.", "The lowest plasmon is taken as the first energy at which ε₁ rises through zero with an ε₂ under 2, or under 5 if that zero is sharp."], "values": {"unscreened_plasma_energy_of_free_electrons_eV": 2.71, "least_unscreened_plasma_energy_over_polarisations_eV": 2.26, "polarisation_of_plasmon_and_onset": "in the direction in which the crystal conducts best", "lowest_plasmon_eV": null, "interband_onset_eV": null, "reflectance_percent": {"450 nm": 37, "550 nm": 39, "633 nm": 41, "650 nm": 41}, "permittivity_at_633_nm": {"ε1": 1.6, "ε2": 11}, "interband_ε2": {"0.5 eV": 30, "0.75 eV": 15, "1 eV": 15, "1.25 eV": 17, "1.5 eV": 17, "2 eV": 10, "3 eV": 9.3, "5 eV": 5.8}, "colour_CIELAB": {"L*": 69, "a*": 2, "b*": 3, "C*": 3}, "sunlight_absorbed_by_an_opaque_piece_percent": 57, "daylight_through_a_10_nm_film_percent": 42, "width_of_hyperbolic_range_eV": 0.0, "absorption_of_a_small_sphere_in_water_um2_per_um3": {"400 to 700 nm": 16, "700 to 1350 nm": 6.6}, "mean_interband_ε2_from_800_to_2500_nm": 17}, "structure": {"cell": {"a": 7.705, "b": 4.381, "c": 9.397, "beta": 93.62}, "sites": [["Ba", "2m", 0.247, 0, 0.3859], ["Ba", "2m", 0.2852, 0, 0.8576], ["Pt", "2n", 0.4506, 0.5, 0.6324], ["Au", "1b", 0, 0.5, 0], ["Au", "2n", 0.0927, 0.5, 0.6326], ["Au", "2n", 0.3314, 0.5, 0.1301]], "relaxed_in": "r²SCAN", "starting_structure": "a calculated one from the Alexandria database"}, "ground_state": {"method": "r²SCAN", "program": "dft", "energy_above_hull_meV_per_atom": 68, "magnetic_order": "none"}, "notes_on_the_results": {"notes": ["The free electrons' plasma energy is 2.71 eV (3.2 at 41° from c, 2.5 along b and 2.3 at 38° from a). The plasmon is given for light polarised in the direction in which the crystal conducts best. That polarisation's ε₁ first rises through zero at 1.25 eV, but with an ε₂ of 24 that is too damped to count as a plasmon. That polarisation has no plasmon up to 21 eV.", "For light polarised in the direction in which the crystal conducts best, the ε₂ of the transitions between bands is already over 1 at 0.3 eV, the lowest energy that is looked at, so no onset is given.", "At 633 nm, by axis, ε is −5.6 + 15i at 45° from a, 3.8 + 13i at 42° from c and 6.4 + 4.2i along b. Depending on the polarisation, the reflectance runs from 24 to 57%, a contrast of 33 points.", "The absorption of a small sphere of it in water has no strong, clear peak between 0.5 and 5 eV, but rises to 77 μm² per μm³ by 5 eV. The sphere's plasmon needs ε₁ near −3.5 and a small ε₂.", "From 1.45 eV to 6.47 eV, ε₁ is negative for one polarisation and positive for another, and that is the widest of several such stretches. But to count as hyperbolic it has to be larger in size than ε₂ in both, and no such range is 0.05 eV wide. Within that stretch it comes nearest at 4.30 eV, where ε is −2.8 + 5.9i at 45° from a and 4.0 + 8.3i along b."]}, "run_times": {"this_property": ["r²SCAN single point with independent-particle optics (11 atoms, 200 k-points, 100-point k-mesh for the optics, 203 bands, k·p interpolation between the k-points): 56 s on 16 vCPUs (AMD EPYC)."]}}